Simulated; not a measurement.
{"material": "amorphous SiO₂/largely crystalline HfO₂ with an oxide layer of 75% Dy and 25% Ce", "family": "dipole layers between amorphous silica and largely crystalline hafnia", "design": {"dopant": "Ce", "codopant": "Dy", "share": 75}, "added_cations_1e14_per_cm2": {"Ce": 1.81, "Dy": 5.44}, "method": "Learned potentials made this structure. NEP89 quenched the two films, and PET-MAD relaxed them, and then, with every mass set to 25 u, melted the middle of the stack at 5000 K, held it at 3200 K for 4.5 ps, cooled it to 1400 K in 9 ps and then to 100 K, and relaxed it. r²SCAN in our DFT code at 500 eV (PAW, Γ point, dipole correction) then relaxed it for up to 12 steps, towards 0.12 eV/Å. Atoms tagged 0 stayed where the potentials put them, and those tagged 2 moved as one body. The undoped stacks' and crystalline oxides' values were calculated beforehand in our DFT code, with the same PAW files. A threshold shift is the vacuum step of a blank, which is the same stack with a layer of HfO₂, less this stack's. The learned potential is poor for open 4f shells, so it melted Y in place of Dy, and only the DFT relaxation tells the two apart. There Dy is trivalent, with its 4f electrons held in the core, so their levels are left out of the gap.", "check_against_measurements": "This method missed its check: for six elements, differences between mean shifts were 0.32 V off, where 0.25 was allowed and predicting no change gives 0.44. That supports a large change's direction, and not its size. The other quantities are unchecked. No measured shift was compared for Ce. Measured with Dy alone, in other stacks: about −0.25 V from a 1 nm cap, of which an unknown share reached the interface (Van Elshocht et al., Journal of Vacuum Science and Technology B 27, 209, 2009).", "limits": "There is no silicon channel, gate metal or fixed charge, and the layer was put at the interface by hand. The potentials have no explicit long-range electrostatics. PET-MAD's energies favour large dipoles more than r²SCAN's do, so it probably exaggerates differences between layers. The slab's free faces can set its gap. The melt's height is fixed by an assumed volume for each oxide, which the added thickness mostly repeats.", "note": "This is one small glass. Its step scatters from glass to glass by 0.6 to 1.2 V, depending on the layer, so only the mean of many is a prediction. A state's shares are as our DFT code divides it among the atoms, and another division would give other shares.", "caution": "Some of these results are doubtful; see the notes after them.", "zero_of_the_shifts": "The blank only adds HfO₂ to HfO₂, which should shift nothing, yet its vacuum step lies 0.26 ± 0.05 V from that of the stack with no layer, for an unknown cause. So the zero of these shifts is unsure by about that much, and those from the blank were mostly more negative than the measured ones.", "threshold_shift_of_all_cells_V": {"mean": -0.515, "standard_error": 0.065, "cells": 123, "mean_from_the_stack_with_no_layer": -0.246}, "r2SCAN": {"vacuum_step_hafnia_less_silica_eV": -1.059, "slab_gap_eV": 0.96, "highest_filled_state_shares": {"O": 0.95, "Si": 0.0, "Hf": 0.04, "Dy": 0.0, "Ce": 0.0}, "lowest_empty_state_shares": {"O": 0.03, "Si": 0.0, "Hf": 0.0, "Dy": 0.0, "Ce": 0.97}, "threshold_shift_V": 0.263, "largest_force_left_eV_per_angstrom": 0.083, "dopants": {"Ce": {"effective_coordination_number": 5.51, "oxygen_bond_angstrom": 2.258, "share_of_its_oxygens_on_Si": 0.54, "share_of_its_oxygens_on_Hf": 0.46}, "Dy": {"effective_coordination_number": 5.34, "oxygen_bond_angstrom": 2.264, "share_of_its_oxygens_on_Si": 0.56, "share_of_its_oxygens_on_Hf": 0.44}}, "Si_O_Si_bridges": 39, "oxygens_on_one_Si": 18, "O_O_bonds": 0}, "structure_from_the_learned_potentials": {"cell_angstrom": [10.5, 10.5, 29.0], "elements": "O Si O O Si O O O Si O O O Si Si O O Si O O Si Si Si O O O O O O O Si Si O O Si O Si Si O Si O O O O O O O Si O O Si O Si O Si O Si O O O Si O O O Si O O Si Si O O O O O O Hf O O Hf O Hf O Hf O O Hf O O O O O O Hf O O Hf Hf O O Hf O Hf O O O O O O Hf Hf Hf O Hf O Hf Hf O Hf O O O O Hf O O O Hf Hf O O Hf O O O Hf O O Hf O O O Hf O O O Dy O O O Ce O O O O Dy O O Dy O O Dy O O Ce Dy Dy", "tags": "111010011110011110000000011011011100110100001000111110100110100100001011222122221211212122112121111122112111112221121122112212211222121112221221111111111111111111111", "positions_angstrom": [[9.26, 9.607, 10.34], [10.357, 4.462, 13.604], [5.96, 6.106, 9.027], [5.727, 4.44, 7.207], [6.004, 7.878, 11.098], [9.86, 3.636, 5.808], [4.069, 10.345, 7.546], [7.424, 7.835, 10.271], [9.346, 0.555, 11.126], [5.882, 1.396, 8.938], [5.892, 9.375, 11.767], [3.89, 1.062, 5.204], [5.192, 7.603, 5.992], [5.94, 10.085, 13.232], [1.224, 4.206, 9.474], [3.256, 5.762, 8.909], [1.643, 5.736, 9.018], [2.062, 2.992, 5.556], [9.553, 6.292, 5.966], [6.739, 4.906, 8.365], [4.602, 10.347, 6.001], [10.162, 10.208, 6.433], [0.714, 2.523, 7.744], [4.682, 3.587, 5.119], [3.867, 2.398, 7.462], [0.082, 6.058, 13.816], [2.543, 10.314, 12.898], [0.279, 1.008, 5.636], [8.732, 2.126, 8.576], [8.449, 8.651, 9.309], [3.622, 2.554, 5.842], [1.327, 6.271, 10.565], [2.225, 8.651, 14.797], [8.98, 4.679, 16.842], [6.201, 0.14, 6.168], [4.479, 6.776, 8.835], [1.423, 4.661, 11.053], [0.096, 1.388, 10.325], [4.22, 1.172, 8.488], [0.84, 3.585, 14.628], [7.399, 4.626, 5.231], [4.439, 8.884, 5.294], [8.222, 4.952, 7.678], [5.248, 6.187, 5.197], [3.43, 1.219, 9.89], [1.017, 6.368, 7.673], [5.783, 4.693, 5.615], [9.318, 7.638, 8.301], [6.024, 6.692, 12.236], [2.417, 3.909, 14.974], [2.902, 4.226, 11.566], [3.178, 8.897, 13.482], [7.258, 9.899, 14.078], [8.778, 4.847, 6.132], [9.849, 0.401, 12.63], [7.301, 9.563, 6.671], [8.658, 9.953, 5.892], [2.607, 5.532, 14.767], [3.291, 3.026, 13.856], [10.303, 7.266, 7.057], [7.913, 1.375, 10.821], [10.142, 0.188, 7.988], [4.367, 7.405, 7.362], [7.319, 2.107, 9.432], [7.586, 9.566, 8.274], [0.325, 8.695, 6.403], [10.347, 1.604, 8.755], [0.586, 2.57, 6.128], [6.883, 3.706, 9.498], [6.732, 8.081, 6.269], [5.292, 1.111, 13.154], [4.671, 7.801, 10.095], [8.629, 9.439, 21.866], [5.13, 6.716, 22.065], [1.631, 8.191, 23.451], [8.889, 8.07, 17.971], [3.372, 1.795, 23.875], [10.376, 0.354, 22.345], [5.123, 4.187, 21.869], [10.377, 5.603, 22.352], [8.718, 5.425, 18.353], [5.132, 8.19, 23.456], [3.49, 5.374, 20.228], [6.996, 2.835, 19.598], [6.878, 0.352, 22.352], [3.132, 8.063, 19.847], [6.876, 1.792, 23.88], [4.892, 0.134, 18.342], [10.38, 9.486, 23.818], [1.628, 6.716, 22.063], [10.356, 5.362, 20.248], [8.62, 4.008, 19.844], [1.626, 1.467, 22.059], [0.316, 4.107, 12.065], [8.624, 2.939, 23.456], [1.64, 9.535, 19.768], [3.362, 0.038, 20.329], [6.821, 8.185, 19.632], [6.613, 1.237, 18.375], [7.622, 5.193, 16.132], [1.624, 2.938, 23.452], [6.883, 9.486, 23.828], [1.63, 5.33, 18.478], [10.222, 2.784, 19.796], [3.379, 7.046, 23.875], [4.701, 9.249, 14.068], [6.805, 0.104, 20.174], [5.152, 4.054, 19.612], [10.398, 1.406, 18.01], [3.271, 6.561, 18.526], [10.376, 1.792, 23.876], [3.378, 5.603, 22.35], [8.629, 6.717, 22.064], [3.23, 1.808, 17.75], [1.554, 3.824, 19.752], [8.627, 1.469, 22.063], [10.486, 6.646, 18.52], [1.418, 2.719, 17.966], [3.382, 9.489, 23.827], [10.381, 7.044, 23.879], [10.196, 0.669, 16.129], [8.663, 9.298, 19.669], [5.135, 9.437, 21.87], [5.128, 1.465, 22.066], [6.827, 5.299, 20.205], [8.631, 8.19, 23.453], [6.877, 5.602, 22.353], [3.396, 2.869, 19.618], [4.952, 5.428, 18.123], [3.377, 0.353, 22.349], [6.867, 4.235, 23.83], [1.634, 9.438, 21.866], [10.349, 0.139, 20.103], [5.124, 2.94, 23.455], [3.758, 0.901, 16.006], [6.741, 8.125, 16.226], [4.959, 9.225, 19.782], [8.618, 4.189, 21.872], [6.881, 7.042, 23.881], [1.624, 4.187, 21.869], [0.925, 7.07, 15.339], [10.369, 4.234, 23.826], [3.373, 4.238, 23.827], [10.254, 5.662, 16.482], [7.341, 5.645, 13.98], [6.581, 0.714, 16.38], [3.196, 3.432, 16.309], [8.81, 4.139, 13.798], [3.414, 1.722, 11.987], [5.589, 4.524, 14.136], [10.095, 8.536, 15.08], [0.066, 8.142, 19.841], [1.707, 0.241, 18.146], [4.043, 5.602, 12.921], [3.257, 7.574, 12.635], [1.576, 7.478, 17.375], [8.359, 9.692, 16.025], [9.126, 3.151, 17.337], [8.514, 0.279, 18.219], [0.595, 10.36, 14.311], [4.708, 8.031, 17.94], [5.228, 2.69, 17.778], [6.783, 6.835, 17.9], [4.949, 9.582, 16.313], [5.14, 2.527, 15.265]]}, "structure_after_r2SCAN": {"cell_angstrom": [10.5, 10.5, 29.0], "elements": "O Si O O Si O O O Si O O O Si Si O O Si O O Si Si Si O O O O O O O Si Si O O Si O Si Si O Si O O O O O O O Si O O Si O Si O Si O Si O O O Si O O O Si O O Si Si O O O O O O Hf O O Hf O Hf O Hf O O Hf O O O O O O Hf O O Hf Hf O O Hf O Hf O O O O O O Hf Hf Hf O Hf O Hf Hf O Hf O O O O Hf O O O Hf Hf O O Hf O O O Hf O O Hf O O O Hf O O O Dy O O O Ce O O O O Dy O O Dy O O Dy O O Ce Dy Dy", "tags": "111010011110011110000000011011011100110100001000111110100110100100001011222122221211212122112121111122112111112221121122112212211222121112221221111111111111111111111", "positions_angstrom": [[9.249, 9.624, 10.358], [9.676, 4.609, 13.343], [5.946, 6.097, 9.054], [5.727, 4.44, 7.207], [5.84, 8.066, 11.006], [9.86, 3.636, 5.808], [4.069, 10.345, 7.546], [7.324, 7.939, 10.295], [9.287, 0.584, 11.135], [5.855, 1.406, 8.938], [5.611, 9.583, 11.548], [3.89, 1.062, 5.204], [5.192, 7.603, 5.992], [5.448, 10.342, 12.972], [0.994, 4.29, 9.367], [3.234, 5.776, 9.014], [1.613, 5.777, 9.02], [2.062, 2.992, 5.556], [9.553, 6.292, 5.966], [6.739, 4.906, 8.365], [4.602, 10.347, 6.001], [10.162, 10.208, 6.433], [0.714, 2.523, 7.744], [4.682, 3.587, 5.119], [3.867, 2.398, 7.462], [-0.685, 6.216, 13.56], [2.048, 10.479, 12.686], [0.279, 1.008, 5.636], [8.727, 2.121, 8.579], [8.432, 8.664, 9.323], [3.622, 2.554, 5.842], [1.157, 6.326, 10.528], [1.812, 8.772, 14.615], [8.155, 4.948, 16.536], [6.201, 0.14, 6.168], [4.479, 6.776, 8.835], [0.978, 4.721, 10.945], [0.096, 1.405, 10.338], [4.22, 1.172, 8.488], [0.105, 3.778, 14.428], [7.399, 4.626, 5.231], [4.439, 8.884, 5.294], [8.222, 4.952, 7.678], [5.248, 6.187, 5.197], [3.313, 1.222, 9.816], [1.017, 6.368, 7.673], [5.783, 4.693, 5.615], [9.318, 7.638, 8.301], [5.639, 6.901, 12.137], [1.694, 4.051, 14.673], [2.411, 4.203, 11.514], [2.685, 9.075, 13.24], [6.782, 10.281, 13.792], [8.778, 4.847, 6.132], [9.725, 0.556, 12.655], [7.301, 9.563, 6.671], [8.658, 9.953, 5.892], [1.966, 5.631, 14.315], [2.461, 2.928, 13.695], [10.303, 7.266, 7.057], [7.868, 1.382, 10.799], [10.142, 0.188, 7.988], [4.367, 7.405, 7.362], [7.299, 2.109, 9.42], [7.586, 9.566, 8.274], [0.325, 8.695, 6.403], [10.347, 1.604, 8.755], [0.586, 2.57, 6.128], [6.875, 3.711, 9.497], [6.732, 8.081, 6.269], [4.681, 1.313, 12.855], [4.577, 7.917, 9.958], [7.708, 9.711, 21.525], [4.208, 6.989, 21.724], [0.709, 8.463, 23.11], [8.025, 8.331, 17.649], [2.45, 2.067, 23.534], [9.455, 0.626, 22.004], [4.202, 4.459, 21.527], [9.455, 5.875, 22.011], [7.836, 5.707, 18.009], [4.21, 8.462, 23.114], [2.593, 5.63, 19.895], [6.108, 3.095, 19.248], [5.956, 0.625, 22.011], [2.233, 8.322, 19.527], [5.954, 2.064, 23.539], [3.997, 0.377, 18.01], [9.458, 9.758, 23.477], [0.706, 6.988, 21.722], [9.435, 5.651, 19.905], [7.718, 4.284, 19.502], [0.705, 1.739, 21.718], [-0.242, 4.254, 11.838], [7.702, 3.211, 23.115], [0.753, 9.778, 19.449], [2.455, 0.319, 19.975], [5.937, 8.466, 19.297], [5.728, 1.472, 18.048], [6.812, 5.424, 15.776], [0.703, 3.21, 23.111], [5.962, 9.758, 23.487], [0.743, 5.581, 18.164], [9.326, 3.071, 19.51], [2.458, 7.318, 23.534], [4.22, 9.468, 13.768], [5.888, 0.378, 19.841], [4.273, 4.306, 19.272], [9.515, 1.659, 17.802], [2.399, 6.802, 18.217], [9.455, 2.064, 23.535], [2.456, 5.875, 22.009], [7.707, 6.989, 21.723], [2.34, 2.02, 17.475], [0.673, 4.086, 19.434], [7.705, 1.742, 21.722], [9.603, 6.913, 18.205], [0.546, 2.953, 17.683], [2.46, 9.761, 23.485], [9.46, 7.316, 23.538], [9.376, 0.945, 15.925], [7.761, 9.549, 19.337], [4.214, 9.709, 21.529], [4.206, 1.738, 21.725], [5.928, 5.568, 19.849], [7.709, 8.462, 23.112], [5.955, 5.874, 22.012], [2.524, 3.135, 19.293], [4.071, 5.667, 17.783], [2.455, 0.625, 22.008], [5.946, 4.507, 23.488], [0.712, 9.71, 21.524], [9.455, 0.421, 19.745], [4.202, 3.213, 23.113], [2.73, 1.046, 15.694], [5.902, 8.459, 15.97], [4.059, 9.481, 19.459], [7.697, 4.461, 21.53], [5.96, 7.315, 23.539], [0.703, 4.46, 21.528], [0.222, 7.284, 15.043], [9.448, 4.507, 23.484], [2.451, 4.51, 23.485], [9.426, 5.935, 16.171], [6.668, 5.575, 13.626], [5.65, 0.948, 16.035], [2.409, 3.652, 16.054], [8.165, 4.137, 13.427], [2.782, 1.837, 11.792], [4.844, 4.534, 13.768], [9.586, 8.845, 14.894], [-0.827, 8.415, 19.517], [0.823, 0.468, 17.818], [3.466, 5.828, 12.614], [2.756, 7.804, 12.336], [0.759, 7.706, 17.053], [7.644, 9.957, 15.723], [8.263, 3.427, 17.061], [7.612, 0.531, 17.89], [0.291, 10.679, 14.474], [3.837, 8.262, 17.647], [4.358, 2.9, 17.44], [5.913, 7.106, 17.559], [4.041, 9.774, 16.025], [4.348, 2.654, 15.049]]}, "notes_on_the_results": {"known_limit": "Where our DFT code holds a lanthanide's 4f shell in the core, it uses pslibrary's PAW files with an added f projector. That projector was set by agreement with VASP, so a repeat in VASP isn't wholly independent. "}, "run_times": ["melt and quench of 2 cells with the learned potential PET-MAD, 64 runs (165 atoms): 2,135 to 6,013 s each on 4 vCPUs (AMD EPYC, Intel Xeon).", "r²SCAN relaxation in our DFT code, 128 runs (165 atoms): 300 to 4,334 s each on 16 vCPUs (AMD EPYC, Intel Xeon).", "HSE06 single point in our DFT code, 4 runs (165 atoms): 596 to 1,143 s each on 16 vCPUs (AMD EPYC, Intel Xeon)."]}